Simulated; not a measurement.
{"formula": "Cs3Rb2TlBr6", "space_group": "C2/m", "property": "relaxed structure and formation energy", "method": {"name": "r²SCAN+rVV10", "program": "our DFT code"}, "notes": ["A learned potential took the relaxation's first steps, and DFT finished it. No distortion of lower symmetry was looked for, except any that an order of spins or orbitals brings, so the crystal may be unstable against one.", "The values with spin–orbit coupling rest on a further run, with no atom moved. All the others leave it out. In our tests on six compounds, our DFT code and VASP differed by 0.01 eV per atom on average in the coupling's effect on the formation energy.", "The hull is built from a list of measured and predicted phases of these elements, in the same method. Most of those were relaxed by a learned potential and then loosely by DFT, which in a few left the potential's cell as it was.", "Without spin–orbit coupling, which lowers free atoms of Tl, Pb, Bi and Po, the cohesive energy is too high.", "A label such as Cs1 counts that element's sites, in the structure's order.", "The formation energy is relative to bcc Cs, bcc Rb, hcp Tl and solid Br₂.", "Our list of phases has no other structure of this formula, so none was compared.", "Without spin–orbit coupling, the gap in r²SCAN+rVV10 of a halide of Tl or Pb is typically about 10% too narrow.", "With spin–orbit coupling a gap in r²SCAN+rVV10 is usually too narrow, so it needn't be nearer the real one than the gap without."], "structure": {"cell": {"a": 21.561, "b": 4.93, "c": 9.902, "beta": 103.66}, "sites": [["Cs", "2a", 0, 0, 0], ["Cs", "4i", 0.3333, 0, 0.6643], ["Rb", "4i", 0.3343, 0, 0.1673], ["Tl", "2c", 0, 0, 0.5], ["Br", "4i", 0.1606, 0, 0.5919], ["Br", "4i", 0.1704, 0, 0.0757], ["Br", "4i", 0.497, 0, 0.2648]], "relaxed_in": "r²SCAN+rVV10", "before_relaxation": {"source": "a calculated one from the Alexandria database", "space_group": "C2/m", "cell": {"a": 22.043, "b": 5.059, "c": 10.111, "beta": 103.4}, "sites": [["Cs", "2a", 0, 0, 0], ["Cs", "4i", 0.3337, 0, 0.6661], ["Rb", "4i", 0.3342, 0, 0.169], ["Tl", "2c", 0, 0, 0.5], ["Br", "4i", 0.1611, 0, 0.5889], ["Br", "4i", 0.1697, 0, 0.0754], ["Br", "4i", 0.4972, 0, 0.2637]]}}, "values": {"formation_energy_eV_per_atom": -1.817, "energy_above_hull_meV_per_atom": 33, "cohesive_energy_eV_per_atom": 3.09, "band_gap_eV": 4.12, "gap_is_direct": false, "least_direct_gap_eV": 4.21, "density_g_per_cm3": 4.07, "volume_Å3_per_atom": 42.61, "magnetic_order": "none", "formation_energy_with_spin_orbit_eV_per_atom": -1.801, "band_gap_with_spin_orbit_eV": 3.84, "least_direct_gap_with_spin_orbit_eV": 3.92, "dimensions_of_bonding": 3, "is_polar": false, "nearest_neighbours_Å": {"Tl–Br": 3.37, "Rb–Br": 3.41, "Cs–Br": 3.56}, "neighbours": {"Cs1 and Cs2": "6 Br at 3.56 to 3.62 Å [CsBr₆ octahedron, angles 86 to 94°]", "Rb": "6 Br (3 at 3.41 and 3 at 3.43 Å) [RbBr₆ octahedron, angles 87 to 93°]", "Tl": "6 Br (2 at 3.37 and 4 at 3.38 Å) [TlBr₆ octahedron, angles 86 to 94°]", "Br1": "1 Tl at 3.37 Å, 2 Rb at 3.41 Å and 3 Cs (2 at 3.56 and 1 at 3.62 Å)", "Br2": "3 Rb at 3.43 Å and 3 Cs (1 at 3.57 and 2 at 3.58 Å)", "Br3": "2 Tl at 3.38 Å, 1 Rb at 3.41 Å and 3 Cs (1 at 3.56 and 2 at 3.61 Å)"}, "lowest_mixture_of_other_formulas": [{"formula": "CsBr", "space_group": "Pm-3m", "share_of_atoms": 0.5, "formation_energy_eV_per_atom": -2.06, "structure_is_from": "the Materials Project"}, {"formula": "RbBr", "space_group": "Pm-3m", "share_of_atoms": 0.333, "formation_energy_eV_per_atom": -1.985, "structure_is_from": "the Materials Project"}, {"formula": "TlBr", "space_group": "Pm-3m", "share_of_atoms": 0.167, "formation_energy_eV_per_atom": -0.954, "structure_is_from": "the Materials Project"}], "energy_above_that_mixture_meV_per_atom": 33}, "notes_on_the_results": {"notes": ["Through its 6 Br, Tl shares edges with 2 Tl. That count leaves out Cs and Rb.", "The RbBr in the mixture lies 3 meV per atom below its usual form, which is in space group Fm-3m (COD 9009737).", "No moments survive from a start with parallel spins.", "The band gap is indirect, from the zone-boundary point k = (0.5, 0.5, −0.5) to the zone-boundary point k = (0, 0, 0.5). The least direct gap lies at the zone-boundary point k = (0, 0, 0.5). Here k is in the reciprocal axes of the conventional cell."], "on_the_method": {"known_error": "On compounds with a large volume per atom in our tests, it missed measured formation enthalpies by 0.06 eV per atom and volumes by 1.7% on average. Its competing phases and elements may have used any of our builds. Put on one zero, their energies agreed within 0.13 meV per atom in nine of ten, but about one magnetic run in fifty ended in another state."}}, "run_times": {"relaxation_and_ground_state": ["The learned potential PET-MAD, first guess at the structure, which DFT may not use (12 atoms): 12 s on 4 vCPUs (Intel Xeon).", "Our DFT code, r²SCAN+rVV10 single point, 2 runs (12 atoms): 12 s (15 k-points) and 26 s (24 k-points, spin-polarised) on 4 vCPUs (Intel Xeon).", "Our DFT code, r²SCAN+rVV10 relaxation, 2 runs (12 atoms): 11 s (24 k-points, 6 steps) and 15 s (96 k-points, 2 steps) on 16 vCPUs (Intel Xeon).", "Our DFT code, r²SCAN+rVV10 single point with band energies, 2 runs (12 atoms, 24 k-points): 8 s (bands at 60 k-points) and 13 s (bands at 44 k-points) on 16 vCPUs (Intel Xeon).", "Our DFT code, r²SCAN+rVV10+SOC single point with band energies, 2 runs (12 atoms, 15 k-points): 21 s (with a search for the band edges over many further k-points) and 23 s (bands at 11 k-points) on 16 vCPUs (Intel Xeon).", "Together these used 28 vCPU-minutes."]}}